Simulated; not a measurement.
{"material": "amorphous Mg₀.₅Si₀.₅O₁.₂₉N₀.₁₄ on 4H-SiC", "family": "amorphous insulators on GaN and silicon carbide", "design": {"channel": "4H-SiC", "host": "Si", "guest": "Mg", "share": 0.5, "nitrogen": 0.1}, "what": "one periodic stack of amorphous Mg₀.₅Si₀.₅O₁.₂₉N₀.₁₄ and 4H-SiC(0001), with two interfaces", "formula": "Mg24C120H24N8O72Si144", "method": "Quenched from the melt with the learned potential PET-MAD, and partly relaxed in r²SCAN with the channel's inner planes held. The barriers use this stack's line-up, HSE06 edges for the channel, and dielectric-dependent PBE0 edges for the vibrating glass. The channel is two mirrored halves, whose backs are capped with hydrogen and face each other across a gap.", "check_against_measurements": {"summary": "Barriers for holes were compared with 18 photoemission values from three groups, mostly of simple oxides on GaN. A change of insulator within one group's values was 0.63 eV off, against 1.03 eV for predicting no change, but among the metal oxides alone it was hardly better than predicting no change. Barriers for electrons failed the same check (1.6 eV off, no better than no change), and oxynitrides, the interface's own dipole and the other properties are unchecked.", "properties": {"barrier for holes": {"bar": "missed, with an error in a change of 0.63 eV, where 0.5 was allowed and predicting no change gives 1.03", "least_change_taken_as_resolved": "0.65 eV"}}, "failed": {"barrier for electrons": "an error in a change of 1.63 eV, against a bar of 0.50 and 1.60 for predicting no change"}}, "known_limit": "Against 12 measured cases on GaN and SiC, ten of this method's conduction edges were within about 0.8 eV, as often high as low. MgO's was about 3 eV too low, and that of an oxide of Al and Ti 1.5 eV too high. So a change in the barrier for electrons between insulators was no better than predicting none.", "caveats": ["By our own rule, a cell is partly crystallised if its cations' strongest Bragg peak is over half a perfect crystal's. Glassy ones have 0.15 to 0.4 of it, and some lie between.", "The hybrid's gaps of these glasses can miss those of real films by about 2 eV either way. Silica's is 9.9 eV against a measured 8.9 (Afanas'ev and Stesmans, 2000), and MgO's barriers on GaN are 2.3 eV for holes and 0.1 for electrons, against a measured 1.2 and 2.8 (Supardan and colleagues, 2019)."], "why_null": "On GaN, this method put the conduction edge about 3 eV too low for MgO, and 1.5 eV too high for an oxide of Al and Ti, so it gives no barrier for electrons for insulators like those.", "against_photoemission": "This very pair wasn't compared. In the check's SiO₂ on 4H-SiC, the insulator's conduction edge over the channel's valence edge is 0.13 eV above one group's measured value, and the barrier for holes is 0.88 eV above one group's measured value. Nitrogen moves the valence edge, and this design may miss by another amount.", "quench_ps": 13.8, "partly_crystallised": false, "strongest_bragg_peak_of_the_cations": 0.206, "barriers_ev": {"electrons": null, "holes": 1.151}, "r2scan_gap_at_one_k_point_ev": 1.26, "largest_force_left_ev_angstrom": 0.069, "structure_from_learned_potential": {"lattice_angstrom": [[9.228, 5.328, 0.0], [-9.228, 5.328, 0.0], [0.0, 0.0, 45.976]], "sites_fractional": [["Si", 0.0009, 0.5004, 0.5946], ["Si", 0.1653, 0.8329, 0.5962], ["Si", 0.0017, 0.0032, 0.5955], ["Si", 0.1714, 0.3405, 0.5927], ["Si", 0.34, 0.6736, 0.5965], ["Si", 0.3286, 0.1625, 0.5974], ["Si", 0.5013, 0.5018, 0.591], ["Si", 0.6646, 0.8356, 0.5956], ["Si", 0.4999, 0.0061, 0.5964], ["Si", 0.6675, 0.3403, 0.5993], ["Si", 0.8318, 0.6714, 0.599], ["Si", 0.8429, 0.1758, 0.5986], ["C", 0.1705, 0.6678, 0.5827], ["C", 0.3328, 0.0001, 0.5819], ["C", 0.1672, 0.1697, 0.5818], ["C", 0.3389, 0.5079, 0.581], ["C", 0.5015, 0.8392, 0.5822], ["C", 0.4988, 0.3322, 0.5832], ["C", 0.6673, 0.6702, 0.5821], ["C", 0.8329, 0.0032, 0.5836], ["C", 0.6718, 0.1735, 0.5848], ["C", 0.8337, 0.5049, 0.5837], ["C", 0.9989, 0.8352, 0.5828], ["C", 0.0011, 0.3352, 0.5807], ["Si", 0.1677, 0.6671, 0.5415], ["Si", 0.333, 0.9999, 0.5414], ["Si", 0.1665, 0.1663, 0.5411], ["Si", 0.3343, 0.5018, 0.5402], ["Si", 0.4999, 0.8346, 0.5412], ["Si", 0.4999, 0.3325, 0.5414], ["Si", 0.6672, 0.6674, 0.5409], ["Si", 0.8331, 0.0011, 0.5418], ["Si", 0.6683, 0.1685, 0.5425], ["Si", 0.8331, 0.501, 0.5422], ["Si", 0.9995, 0.8333, 0.5418], ["Si", 0.999, 0.3328, 0.5406], ["C", 0.1667, 0.5, 0.5277], ["C", 0.3333, 0.8333, 0.5277], ["C", 0.1667, 1.0, 0.5277], ["C", 0.3333, 0.3333, 0.5277], ["C", 0.5, 0.6667, 0.5277], ["C", 0.5, 0.1667, 0.5277], ["C", 0.6667, 0.5, 0.5277], ["C", 0.8333, 0.8333, 0.5277], ["C", 0.6667, 1.0, 0.5277], ["C", 0.8333, 0.3333, 0.5277], ["C", 0.0, 0.6667, 0.5277], ["C", 0.0, 0.1667, 0.5277], ["Si", 0.1667, 0.5, 0.4865], ["Si", 0.3333, 0.8333, 0.4865], ["Si", 0.1667, 1.0, 0.4865], ["Si", 0.3333, 0.3333, 0.4865], ["Si", 0.5, 0.6667, 0.4865], ["Si", 0.5, 0.1667, 0.4865], ["Si", 0.6667, 0.5, 0.4865], ["Si", 0.8333, 0.8333, 0.4865], ["Si", 0.6667, 1.0, 0.4865], ["Si", 0.8333, 0.3333, 0.4865], ["Si", 0.0, 0.6667, 0.4865], ["Si", 0.0, 0.1667, 0.4865], ["C", 0.1667, 0.6667, 0.4728], ["C", 0.3333, 0.0, 0.4728], ["C", 0.1667, 0.1667, 0.4728], ["C", 0.3333, 0.5, 0.4728], ["C", 0.5, 0.8333, 0.4728], ["C", 0.5, 0.3333, 0.4728], ["C", 0.6667, 0.6667, 0.4728], ["C", 0.8333, 0.0, 0.4728], ["C", 0.6667, 0.1667, 0.4728], ["C", 0.8333, 0.5, 0.4728], ["C", 0.0, 0.8333, 0.4728], ["C", 0.0, 0.3333, 0.4728], ["Si", 0.1667, 0.6667, 0.4318], ["Si", 0.3333, 0.0, 0.4318], ["Si", 0.1667, 0.1667, 0.4318], ["Si", 0.3333, 0.5, 0.4318], ["Si", 0.5, 0.8333, 0.4318], ["Si", 0.5, 0.3333, 0.4318], ["Si", 0.6667, 0.6667, 0.4318], ["Si", 0.8333, 0.0, 0.4318], ["Si", 0.6667, 0.1667, 0.4318], ["Si", 0.8333, 0.5, 0.4318], ["Si", 0.0, 0.8333, 0.4318], ["Si", 0.0, 0.3333, 0.4318], ["C", 1.0, 0.5, 0.4182], ["C", 0.1667, 0.8333, 0.4182], ["C", 0.0, 0.0, 0.4182], ["C", 0.1667, 0.3333, 0.4182], ["C", 0.3333, 0.6667, 0.4182], ["C", 0.3333, 0.1667, 0.4182], ["C", 0.5, 0.5, 0.4182], ["C", 0.6667, 0.8333, 0.4182], ["C", 0.5, 1.0, 0.4182], ["C", 0.6667, 0.3333, 0.4182], ["C", 0.8333, 0.6667, 0.4182], ["C", 0.8333, 0.1667, 0.4182], ["Si", 1.0, 0.5, 0.377], ["Si", 0.1667, 0.8333, 0.377], ["Si", 0.0, 0.0, 0.377], ["Si", 0.1667, 0.3333, 0.377], ["Si", 0.3333, 0.6667, 0.377], ["Si", 0.3333, 0.1667, 0.377], ["Si", 0.5, 0.5, 0.377], ["Si", 0.6667, 0.8333, 0.377], ["Si", 0.5, 1.0, 0.377], ["Si", 0.6667, 0.3333, 0.377], ["Si", 0.8333, 0.6667, 0.377], ["Si", 0.8333, 0.1667, 0.377], ["C", 0.1667, 0.6667, 0.3633], ["C", 0.3333, 0.0, 0.3633], ["C", 0.1667, 0.1667, 0.3633], ["C", 0.3333, 0.5, 0.3633], ["C", 0.5, 0.8333, 0.3633], ["C", 0.5, 0.3333, 0.3633], ["C", 0.6667, 0.6667, 0.3633], ["C", 0.8333, 0.0, 0.3633], ["C", 0.6667, 0.1667, 0.3633], ["C", 0.8333, 0.5, 0.3633], ["C", 0.0, 0.8333, 0.3633], ["C", 0.0, 0.3333, 0.3633], ["H", 0.1667, 0.6667, 0.34], ["H", 0.3333, 0.0, 0.34], ["H", 0.1667, 0.1667, 0.34], ["H", 0.3333, 0.5, 0.34], ["H", 0.5, 0.8333, 0.34], ["H", 0.5, 0.3333, 0.34], ["H", 0.6667, 0.6667, 0.34], ["H", 0.8333, 0.0, 0.34], ["H", 0.6667, 0.1667, 0.34], ["H", 0.8333, 0.5, 0.34], ["H", 0.0, 0.8333, 0.34], ["H", 0.0, 0.3333, 0.34], ["Si", 0.9993, 0.5025, 0.0017], ["Si", 0.1653, 0.8364, 0.0004], ["Si", 0.0001, 0.0022, 0.0016], ["Si", 0.1643, 0.3396, 0.9999], ["Si", 0.3316, 0.6674, 0.0003], ["Si", 0.3303, 0.1744, 0.997], ["Si", 0.4981, 0.4999, 0.9988], ["Si", 0.6623, 0.838, 0.9981], ["Si", 0.5004, 0.9988, 0.9992], ["Si", 0.6684, 0.3344, 0.0009], ["Si", 0.8357, 0.6713, 0.0], ["Si", 0.8347, 0.1708, 0.0018], ["C", 0.1649, 0.6703, 0.0137], ["C", 0.3341, 0.005, 0.0112], ["C", 0.1654, 0.1706, 0.0132], ["C", 0.334, 0.5012, 0.0138], ["C", 0.4991, 0.8352, 0.0139], ["C", 0.4997, 0.3342, 0.0125], ["C", 0.666, 0.6703, 0.0111], ["C", 0.8319, 0.0009, 0.0129], ["C", 0.6643, 0.1654, 0.0141], ["C", 0.8323, 0.5039, 0.0141], ["C", 0.0003, 0.836, 0.0147], ["C", 0.9995, 0.3369, 0.0153], ["Si", 0.1663, 0.6674, 0.0549], ["Si", 0.3338, 0.0014, 0.054], ["Si", 0.167, 0.1677, 0.0546], ["Si", 0.3336, 0.5, 0.0546], ["Si", 0.5002, 0.8338, 0.0548], ["Si", 0.4995, 0.3332, 0.0543], ["Si", 0.6661, 0.6673, 0.054], ["Si", 0.8328, 0.9999, 0.0547], ["Si", 0.6657, 0.1659, 0.0551], ["Si", 0.8331, 0.5009, 0.0551], ["Si", 0.0002, 0.8334, 0.0554], ["Si", 0.0003, 0.334, 0.0555], ["C", 0.1667, 0.5, 0.0683], ["C", 0.3333, 0.8333, 0.0683], ["C", 0.1667, 1.0, 0.0683], ["C", 0.3333, 0.3333, 0.0683], ["C", 0.5, 0.6667, 0.0683], ["C", 0.5, 0.1667, 0.0683], ["C", 0.6667, 0.5, 0.0683], ["C", 0.8333, 0.8333, 0.0683], ["C", 0.6667, 1.0, 0.0683], ["C", 0.8333, 0.3333, 0.0683], ["C", 0.0, 0.6667, 0.0683], ["C", 0.0, 0.1667, 0.0683], ["Si", 0.1667, 0.5, 0.1095], ["Si", 0.3333, 0.8333, 0.1095], ["Si", 0.1667, 1.0, 0.1095], ["Si", 0.3333, 0.3333, 0.1095], ["Si", 0.5, 0.6667, 0.1095], ["Si", 0.5, 0.1667, 0.1095], ["Si", 0.6667, 0.5, 0.1095], ["Si", 0.8333, 0.8333, 0.1095], ["Si", 0.6667, 1.0, 0.1095], ["Si", 0.8333, 0.3333, 0.1095], ["Si", 0.0, 0.6667, 0.1095], ["Si", 0.0, 0.1667, 0.1095], ["C", 0.1667, 0.6667, 0.1232], ["C", 0.3333, 0.0, 0.1232], ["C", 0.1667, 0.1667, 0.1232], ["C", 0.3333, 0.5, 0.1232], ["C", 0.5, 0.8333, 0.1232], ["C", 0.5, 0.3333, 0.1232], ["C", 0.6667, 0.6667, 0.1232], ["C", 0.8333, 0.0, 0.1232], ["C", 0.6667, 0.1667, 0.1232], ["C", 0.8333, 0.5, 0.1232], ["C", 0.0, 0.8333, 0.1232], ["C", 0.0, 0.3333, 0.1232], ["Si", 0.1667, 0.6667, 0.1643], ["Si", 0.3333, 0.0, 0.1643], ["Si", 0.1667, 0.1667, 0.1643], ["Si", 0.3333, 0.5, 0.1643], ["Si", 0.5, 0.8333, 0.1643], ["Si", 0.5, 0.3333, 0.1643], ["Si", 0.6667, 0.6667, 0.1643], ["Si", 0.8333, 0.0, 0.1643], ["Si", 0.6667, 0.1667, 0.1643], ["Si", 0.8333, 0.5, 0.1643], ["Si", 0.0, 0.8333, 0.1643], ["Si", 0.0, 0.3333, 0.1643], ["C", 1.0, 0.5, 0.1779], ["C", 0.1667, 0.8333, 0.1779], ["C", 0.0, 0.0, 0.1779], ["C", 0.1667, 0.3333, 0.1779], ["C", 0.3333, 0.6667, 0.1779], ["C", 0.3333, 0.1667, 0.1779], ["C", 0.5, 0.5, 0.1779], ["C", 0.6667, 0.8333, 0.1779], ["C", 0.5, 1.0, 0.1779], ["C", 0.6667, 0.3333, 0.1779], ["C", 0.8333, 0.6667, 0.1779], ["C", 0.8333, 0.1667, 0.1779], ["Si", 1.0, 0.5, 0.2191], ["Si", 0.1667, 0.8333, 0.2191], ["Si", 0.0, 0.0, 0.2191], ["Si", 0.1667, 0.3333, 0.2191], ["Si", 0.3333, 0.6667, 0.2191], ["Si", 0.3333, 0.1667, 0.2191], ["Si", 0.5, 0.5, 0.2191], ["Si", 0.6667, 0.8333, 0.2191], ["Si", 0.5, 1.0, 0.2191], ["Si", 0.6667, 0.3333, 0.2191], ["Si", 0.8333, 0.6667, 0.2191], ["Si", 0.8333, 0.1667, 0.2191], ["C", 0.1667, 0.6667, 0.2328], ["C", 0.3333, 0.0, 0.2328], ["C", 0.1667, 0.1667, 0.2328], ["C", 0.3333, 0.5, 0.2328], ["C", 0.5, 0.8333, 0.2328], ["C", 0.5, 0.3333, 0.2328], ["C", 0.6667, 0.6667, 0.2328], ["C", 0.8333, 0.0, 0.2328], ["C", 0.6667, 0.1667, 0.2328], ["C", 0.8333, 0.5, 0.2328], ["C", 0.0, 0.8333, 0.2328], ["C", 0.0, 0.3333, 0.2328], ["H", 0.1667, 0.6667, 0.2561], ["H", 0.3333, 0.0, 0.2561], ["H", 0.1667, 0.1667, 0.2561], ["H", 0.3333, 0.5, 0.2561], ["H", 0.5, 0.8333, 0.2561], ["H", 0.5, 0.3333, 0.2561], ["H", 0.6667, 0.6667, 0.2561], ["H", 0.8333, 0.0, 0.2561], ["H", 0.6667, 0.1667, 0.2561], ["H", 0.8333, 0.5, 0.2561], ["H", 0.0, 0.8333, 0.2561], ["H", 0.0, 0.3333, 0.2561], ["N", 0.2856, 0.5053, 0.8604], ["Si", 0.0591, 0.3695, 0.6476], ["N", 0.8775, 0.5302, 0.7366], ["O", 0.9479, 0.3323, 0.7572], ["N", 0.1792, 0.2895, 0.7223], ["N", 0.3203, 0.1852, 0.9591], ["O", 0.6259, 0.2376, 0.8766], ["Mg", 0.2503, 0.8919, 0.7728], ["Si", 0.8407, 0.3338, 0.9532], ["O", 0.1551, 0.3456, 0.9649], ["Mg", 0.8833, 0.1261, 0.7711], ["O", 0.4939, 0.4841, 0.963], ["Mg", 0.7917, 0.1952, 0.889], ["O", 0.3081, 0.8996, 0.679], ["Si", 0.0995, 0.4069, 0.8502], ["O", 0.6555, 0.2395, 0.7433], ["Si", 0.4079, 0.6825, 0.8433], ["O", 0.3378, 0.9434, 0.904], ["Mg", 0.0413, 0.9875, 0.7843], ["Mg", 0.1269, 0.6648, 0.6593], ["Si", 0.9412, 0.0807, 0.8437], ["O", 0.6812, 0.0309, 0.7683], ["Si", 0.8486, 0.5971, 0.7048], ["Mg", 0.2392, 0.5281, 0.9368], ["N", 0.5401, 0.6383, 0.676], ["Mg", 0.3436, 0.0178, 0.942], ["Si", 0.9614, 0.6267, 0.7671], ["O", 0.3091, 0.4461, 0.7706], ["O", 0.1368, 0.0444, 0.6917], ["O", 0.4505, 0.7754, 0.9188], ["O", 0.3781, 0.6693, 0.8085], ["O", 0.6961, 0.3337, 0.9656], ["Mg", 0.8916, 0.472, 0.831], ["Si", 0.4085, 0.1716, 0.8062], ["O", 0.745, 0.5448, 0.8354], ["O", 0.4729, 0.4805, 0.7261], ["Mg", 0.1139, 0.184, 0.9394], ["O", 0.3758, 0.2912, 0.6818], ["Mg", 0.4894, 0.6362, 0.7771], ["O", 0.1525, 0.8516, 0.9634], ["O", 0.3125, 0.1417, 0.6314], ["O", 0.8083, 0.6756, 0.6331], ["O", 0.7646, 0.8106, 0.8939], ["O", 0.9804, 0.7865, 0.7699], ["O", 0.4968, 0.0065, 0.6316], ["O", 0.0718, 0.2443, 0.8528], ["O", 0.3237, 0.6246, 0.7145], ["O", 0.003, 0.9877, 0.9651], ["Si", 0.3271, 0.7869, 0.8971], ["Si", 0.001, 0.8433, 0.9505], ["Mg", 0.956, 0.9622, 0.7124], ["O", 0.9815, 0.6598, 0.6831], ["Si", 0.4791, 0.6245, 0.7126], ["O", 0.418, 0.9581, 0.746], ["Si", 0.6799, 0.5057, 0.8025], ["O", 0.9197, 0.9846, 0.7517], ["Mg", 0.7021, 0.6438, 0.8665], ["O", 0.649, 0.8257, 0.6314], ["O", 0.6664, 0.6281, 0.7844], ["O", 0.5259, 0.8799, 0.6762], ["O", 0.9819, 0.9674, 0.8607], ["O", 0.3243, 0.6677, 0.9663], ["O", 0.3825, 0.146, 0.8402], ["O", 0.0124, 0.8628, 0.9159], ["O", 0.1875, 0.3766, 0.6269], ["Mg", 0.5464, 0.4367, 0.6613], ["O", 0.8643, 0.3445, 0.9195], ["O", 0.1528, 0.8173, 0.6308], ["Si", 0.3267, 0.3518, 0.7441], ["O", 0.9458, 0.0666, 0.8089], ["O", 0.4981, 0.9861, 0.962], ["O", 0.7918, 0.0628, 0.8576], ["O", 0.3641, 0.687, 0.6328], ["Mg", 0.1056, 0.4252, 0.7134], ["O", 0.124, 0.4846, 0.6735], ["Si", 0.573, 0.9107, 0.9391], ["O", 0.8451, 0.9657, 0.6777], ["Si", 0.5099, 0.7487, 0.6545], ["O", 0.5283, 0.3193, 0.9206], ["N", 0.395, 0.8153, 0.8625], ["O", 0.8655, 0.6973, 0.9641], ["Si", 0.4168, 0.3465, 0.9402], ["N", 0.8892, 0.2006, 0.6366], ["O", 0.5095, 0.4344, 0.8733], ["Mg", 0.3895, 0.8303, 0.7139], ["O", 0.5665, 0.7066, 0.8517], ["O", 0.8219, 0.7358, 0.7107], ["O", 0.2467, 0.0587, 0.7914], ["O", 0.6972, 0.4572, 0.691], ["O", 0.3804, 0.2364, 0.7469], ["O", 0.9757, 0.0892, 0.91], ["Si", 0.2097, 0.2203, 0.6924], ["O", 0.5585, 0.1493, 0.683], ["Mg", 0.7467, 0.314, 0.6701], ["Si", 0.8335, 0.3474, 0.736], ["Si", 0.9382, 0.0858, 0.6542], ["O", 0.068, 0.4553, 0.8191], ["O", 0.5755, 0.7449, 0.7378], ["O", 0.5053, 0.1029, 0.7932], ["Si", 0.5681, 0.0804, 0.7625], ["O", 0.6529, 0.8566, 0.9625], ["O", 0.5272, 0.3519, 0.8009], ["O", 0.7704, 0.5231, 0.8921], ["Mg", 0.1956, 0.9795, 0.6576], ["O", 0.081, 0.2268, 0.6692], ["O", 0.8709, 0.321, 0.7032], ["Si", 0.9314, 0.9375, 0.8953], ["O", 0.8372, 0.189, 0.9663], ["N", 0.3092, 0.383, 0.9161], ["O", 0.1302, 0.6654, 0.7718], ["Mg", 0.7705, 0.7746, 0.7518], ["O", 0.8376, 0.5083, 0.7913], ["O", 0.9686, 0.4183, 0.8673], ["O", 0.9826, 0.4831, 0.966], ["O", 0.6579, 0.3505, 0.6342], ["O", 0.9981, 0.0074, 0.6314], ["O", 0.008, 0.4847, 0.6298], ["Mg", 0.7697, 0.7591, 0.6674], ["Si", 0.3611, 0.4325, 0.882], ["Mg", 0.9613, 0.5331, 0.9001], ["O", 0.665, 0.0207, 0.9137], ["Mg", 0.4382, 0.0463, 0.8659], ["O", 0.1764, 0.642, 0.9072], ["Si", 0.4724, 0.9981, 0.6666], ["Mg", 0.1885, 0.5248, 0.7856], ["Si", 0.6178, 0.3729, 0.89], ["Mg", 0.6376, 0.8824, 0.878], ["Mg", 0.5119, 0.2741, 0.7141]]}, "structure_after_r2scan": {"lattice_angstrom": [[9.228, 5.328, 0.0], [-9.228, 5.328, 0.0], [0.0, 0.0, 45.976]], "sites_fractional": [["Si", 0.0005, 0.4956, 0.5949], ["Si", 0.1646, 0.8285, 0.5966], ["Si", 0.0007, 0.9986, 0.5956], ["Si", 0.17, 0.3347, 0.5929], ["Si", 0.3395, 0.6694, 0.5968], ["Si", 0.3277, 0.1589, 0.5973], ["Si", 0.5015, 0.4989, 0.5877], ["Si", 0.6632, 0.831, 0.5959], ["Si", 0.4988, 0.0008, 0.597], ["Si", 0.6678, 0.3358, 0.6], ["Si", 0.8322, 0.6665, 0.5986], ["Si", 0.8419, 0.1702, 0.5988], ["C", 0.1696, 0.6638, 0.5829], ["C", 0.3327, 0.9967, 0.5823], ["C", 0.1664, 0.1656, 0.5818], ["C", 0.3372, 0.5033, 0.5811], ["C", 0.5009, 0.8354, 0.5824], ["C", 0.4992, 0.3297, 0.5836], ["C", 0.6675, 0.6674, 0.5818], ["C", 0.8319, 0.9986, 0.5838], ["C", 0.6704, 0.1689, 0.5854], ["C", 0.8335, 0.5002, 0.5839], ["C", 0.9991, 0.8318, 0.5828], ["C", 0.0004, 0.331, 0.5809], ["Si", 0.1678, 0.6667, 0.5417], ["Si", 0.3327, 0.9989, 0.5418], ["Si", 0.1661, 0.1654, 0.5412], ["Si", 0.3337, 0.5012, 0.54], ["Si", 0.4997, 0.8341, 0.5415], ["Si", 0.5, 0.3318, 0.5412], ["Si", 0.6676, 0.6674, 0.5405], ["Si", 0.8327, 0.0004, 0.542], ["Si", 0.6683, 0.1676, 0.5429], ["Si", 0.8334, 0.5, 0.5424], ["Si", 0.9999, 0.8327, 0.5419], ["Si", 0.9987, 0.3318, 0.5409], ["C", 0.1667, 0.5, 0.5277], ["C", 0.3333, 0.8333, 0.5277], ["C", 0.1667, 1.0, 0.5277], ["C", 0.3333, 0.3333, 0.5277], ["C", 0.5, 0.6667, 0.5277], ["C", 0.5, 0.1667, 0.5277], ["C", 0.6667, 0.5, 0.5277], ["C", 0.8333, 0.8333, 0.5277], ["C", 0.6667, 1.0, 0.5277], ["C", 0.8333, 0.3333, 0.5277], ["C", 0.0, 0.6667, 0.5277], ["C", 0.0, 0.1667, 0.5277], ["Si", 0.1667, 0.5, 0.4865], ["Si", 0.3333, 0.8333, 0.4865], ["Si", 0.1667, 1.0, 0.4865], ["Si", 0.3333, 0.3333, 0.4865], ["Si", 0.5, 0.6667, 0.4865], ["Si", 0.5, 0.1667, 0.4865], ["Si", 0.6667, 0.5, 0.4865], ["Si", 0.8333, 0.8333, 0.4865], ["Si", 0.6667, 1.0, 0.4865], ["Si", 0.8333, 0.3333, 0.4865], ["Si", 0.0, 0.6667, 0.4865], ["Si", 0.0, 0.1667, 0.4865], ["C", 0.1667, 0.6667, 0.4728], ["C", 0.3333, 0.0, 0.4728], ["C", 0.1667, 0.1667, 0.4728], ["C", 0.3333, 0.5, 0.4728], ["C", 0.5, 0.8333, 0.4728], ["C", 0.5, 0.3333, 0.4728], ["C", 0.6667, 0.6667, 0.4728], ["C", 0.8333, 0.0, 0.4728], ["C", 0.6667, 0.1667, 0.4728], ["C", 0.8333, 0.5, 0.4728], ["C", 0.0, 0.8333, 0.4728], ["C", 0.0, 0.3333, 0.4728], ["Si", 0.1667, 0.6667, 0.4318], ["Si", 0.3333, 0.0, 0.4318], ["Si", 0.1667, 0.1667, 0.4318], ["Si", 0.3333, 0.5, 0.4318], ["Si", 0.5, 0.8333, 0.4318], ["Si", 0.5, 0.3333, 0.4318], ["Si", 0.6667, 0.6667, 0.4318], ["Si", 0.8333, 0.0, 0.4318], ["Si", 0.6667, 0.1667, 0.4318], ["Si", 0.8333, 0.5, 0.4318], ["Si", 0.0, 0.8333, 0.4318], ["Si", 0.0, 0.3333, 0.4318], ["C", 1.0, 0.5, 0.4182], ["C", 0.1667, 0.8333, 0.4182], ["C", 0.0, 0.0, 0.4182], ["C", 0.1667, 0.3333, 0.4182], ["C", 0.3333, 0.6667, 0.4182], ["C", 0.3333, 0.1667, 0.4182], ["C", 0.5, 0.5, 0.4182], ["C", 0.6667, 0.8333, 0.4182], ["C", 0.5, 1.0, 0.4182], ["C", 0.6667, 0.3333, 0.4182], ["C", 0.8333, 0.6667, 0.4182], ["C", 0.8333, 0.1667, 0.4182], ["Si", 1.0, 0.5, 0.377], ["Si", 0.1667, 0.8333, 0.377], ["Si", 0.0, 0.0, 0.377], ["Si", 0.1667, 0.3333, 0.377], ["Si", 0.3333, 0.6667, 0.377], ["Si", 0.3333, 0.1667, 0.377], ["Si", 0.5, 0.5, 0.377], ["Si", 0.6667, 0.8333, 0.377], ["Si", 0.5, 1.0, 0.377], ["Si", 0.6667, 0.3333, 0.377], ["Si", 0.8333, 0.6667, 0.377], ["Si", 0.8333, 0.1667, 0.377], ["C", 0.1667, 0.6667, 0.3633], ["C", 0.3333, 0.0, 0.3633], ["C", 0.1667, 0.1667, 0.3633], ["C", 0.3333, 0.5, 0.3633], ["C", 0.5, 0.8333, 0.3633], ["C", 0.5, 0.3333, 0.3633], ["C", 0.6667, 0.6667, 0.3633], ["C", 0.8333, 0.0, 0.3633], ["C", 0.6667, 0.1667, 0.3633], ["C", 0.8333, 0.5, 0.3633], ["C", 0.0, 0.8333, 0.3633], ["C", 0.0, 0.3333, 0.3633], ["H", 0.1667, 0.6667, 0.34], ["H", 0.3333, 0.0, 0.34], ["H", 0.1667, 0.1667, 0.34], ["H", 0.3333, 0.5, 0.34], ["H", 0.5, 0.8333, 0.34], ["H", 0.5, 0.3333, 0.34], ["H", 0.6667, 0.6667, 0.34], ["H", 0.8333, 0.0, 0.34], ["H", 0.6667, 0.1667, 0.34], ["H", 0.8333, 0.5, 0.34], ["H", 0.0, 0.8333, 0.34], ["H", 0.0, 0.3333, 0.34], ["Si", 0.9989, 0.5001, 0.0017], ["Si", 0.1648, 0.8334, 0.0007], ["Si", 0.9995, 0.9996, 0.0016], ["Si", 0.1639, 0.337, 0.9996], ["Si", 0.3303, 0.6646, 0.0004], ["Si", 0.3303, 0.1717, 0.9967], ["Si", 0.4976, 0.4971, 0.9985], ["Si", 0.6622, 0.8352, 0.9984], ["Si", 0.5009, 0.9958, 0.9991], ["Si", 0.6689, 0.3323, 0.0007], ["Si", 0.8348, 0.6686, 0.0003], ["Si", 0.8345, 0.1684, 0.0019], ["C", 0.1642, 0.6679, 0.014], ["C", 0.3343, 0.0026, 0.011], ["C", 0.1653, 0.1683, 0.0131], ["C", 0.3338, 0.4989, 0.0137], ["C", 0.4985, 0.8325, 0.014], ["C", 0.5001, 0.3322, 0.0124], ["C", 0.6652, 0.6676, 0.0112], ["C", 0.8318, 0.9988, 0.0131], ["C", 0.664, 0.1632, 0.014], ["C", 0.832, 0.5019, 0.0142], ["C", 0.9999, 0.8339, 0.0149], ["C", 0.9996, 0.3347, 0.0152], ["Si", 0.1659, 0.6668, 0.0549], ["Si", 0.334, 0.001, 0.0539], ["Si", 0.1669, 0.1674, 0.0544], ["Si", 0.3336, 0.4995, 0.0544], ["Si", 0.5, 0.8333, 0.0547], ["Si", 0.4995, 0.3327, 0.0541], ["Si", 0.6658, 0.6666, 0.0539], ["Si", 0.8328, 0.9996, 0.0547], ["Si", 0.6655, 0.1655, 0.0549], ["Si", 0.833, 0.5006, 0.055], ["Si", 0.0001, 0.8331, 0.0553], ["Si", 0.0004, 0.3337, 0.0554], ["C", 0.1667, 0.5, 0.0683], ["C", 0.3333, 0.8333, 0.0683], ["C", 0.1667, 1.0, 0.0683], ["C", 0.3333, 0.3333, 0.0683], ["C", 0.5, 0.6667, 0.0683], ["C", 0.5, 0.1667, 0.0683], ["C", 0.6667, 0.5, 0.0683], ["C", 0.8333, 0.8333, 0.0683], ["C", 0.6667, 1.0, 0.0683], ["C", 0.8333, 0.3333, 0.0683], ["C", 0.0, 0.6667, 0.0683], ["C", 0.0, 0.1667, 0.0683], ["Si", 0.1667, 0.5, 0.1095], ["Si", 0.3333, 0.8333, 0.1095], ["Si", 0.1667, 1.0, 0.1095], ["Si", 0.3333, 0.3333, 0.1095], ["Si", 0.5, 0.6667, 0.1095], ["Si", 0.5, 0.1667, 0.1095], ["Si", 0.6667, 0.5, 0.1095], ["Si", 0.8333, 0.8333, 0.1095], ["Si", 0.6667, 1.0, 0.1095], ["Si", 0.8333, 0.3333, 0.1095], ["Si", 0.0, 0.6667, 0.1095], ["Si", 0.0, 0.1667, 0.1095], ["C", 0.1667, 0.6667, 0.1232], ["C", 0.3333, 0.0, 0.1232], ["C", 0.1667, 0.1667, 0.1232], ["C", 0.3333, 0.5, 0.1232], ["C", 0.5, 0.8333, 0.1232], ["C", 0.5, 0.3333, 0.1232], ["C", 0.6667, 0.6667, 0.1232], ["C", 0.8333, 0.0, 0.1232], ["C", 0.6667, 0.1667, 0.1232], ["C", 0.8333, 0.5, 0.1232], ["C", 0.0, 0.8333, 0.1232], ["C", 0.0, 0.3333, 0.1232], ["Si", 0.1667, 0.6667, 0.1643], ["Si", 0.3333, 0.0, 0.1643], ["Si", 0.1667, 0.1667, 0.1643], ["Si", 0.3333, 0.5, 0.1643], ["Si", 0.5, 0.8333, 0.1643], ["Si", 0.5, 0.3333, 0.1643], ["Si", 0.6667, 0.6667, 0.1643], ["Si", 0.8333, 0.0, 0.1643], ["Si", 0.6667, 0.1667, 0.1643], ["Si", 0.8333, 0.5, 0.1643], ["Si", 0.0, 0.8333, 0.1643], ["Si", 0.0, 0.3333, 0.1643], ["C", 1.0, 0.5, 0.1779], ["C", 0.1667, 0.8333, 0.1779], ["C", 0.0, 0.0, 0.1779], ["C", 0.1667, 0.3333, 0.1779], ["C", 0.3333, 0.6667, 0.1779], ["C", 0.3333, 0.1667, 0.1779], ["C", 0.5, 0.5, 0.1779], ["C", 0.6667, 0.8333, 0.1779], ["C", 0.5, 1.0, 0.1779], ["C", 0.6667, 0.3333, 0.1779], ["C", 0.8333, 0.6667, 0.1779], ["C", 0.8333, 0.1667, 0.1779], ["Si", 1.0, 0.5, 0.2191], ["Si", 0.1667, 0.8333, 0.2191], ["Si", 0.0, 0.0, 0.2191], ["Si", 0.1667, 0.3333, 0.2191], ["Si", 0.3333, 0.6667, 0.2191], ["Si", 0.3333, 0.1667, 0.2191], ["Si", 0.5, 0.5, 0.2191], ["Si", 0.6667, 0.8333, 0.2191], ["Si", 0.5, 1.0, 0.2191], ["Si", 0.6667, 0.3333, 0.2191], ["Si", 0.8333, 0.6667, 0.2191], ["Si", 0.8333, 0.1667, 0.2191], ["C", 0.1667, 0.6667, 0.2328], ["C", 0.3333, 0.0, 0.2328], ["C", 0.1667, 0.1667, 0.2328], ["C", 0.3333, 0.5, 0.2328], ["C", 0.5, 0.8333, 0.2328], ["C", 0.5, 0.3333, 0.2328], ["C", 0.6667, 0.6667, 0.2328], ["C", 0.8333, 0.0, 0.2328], ["C", 0.6667, 0.1667, 0.2328], ["C", 0.8333, 0.5, 0.2328], ["C", 0.0, 0.8333, 0.2328], ["C", 0.0, 0.3333, 0.2328], ["H", 0.1667, 0.6667, 0.2561], ["H", 0.3333, 0.0, 0.2561], ["H", 0.1667, 0.1667, 0.2561], ["H", 0.3333, 0.5, 0.2561], ["H", 0.5, 0.8333, 0.2561], ["H", 0.5, 0.3333, 0.2561], ["H", 0.6667, 0.6667, 0.2561], ["H", 0.8333, 0.0, 0.2561], ["H", 0.6667, 0.1667, 0.2561], ["H", 0.8333, 0.5, 0.2561], ["H", 0.0, 0.8333, 0.2561], ["H", 0.0, 0.3333, 0.2561], ["N", 0.2931, 0.4993, 0.8585], ["Si", 0.0577, 0.3586, 0.6479], ["N", 0.8803, 0.5055, 0.7371], ["O", 0.9588, 0.3144, 0.7575], ["N", 0.1745, 0.2665, 0.7237], ["N", 0.3222, 0.181, 0.9588], ["O", 0.6347, 0.2299, 0.8774], ["Mg", 0.3029, 0.8343, 0.7855], ["Si", 0.8425, 0.3307, 0.9531], ["O", 0.1563, 0.3412, 0.9645], ["Mg", 0.9058, 0.1041, 0.7716], ["O", 0.4928, 0.4791, 0.9627], ["Mg", 0.8066, 0.1836, 0.8898], ["O", 0.3066, 0.886, 0.6799], ["Si", 0.1067, 0.3916, 0.8496], ["O", 0.6617, 0.2102, 0.7456], ["Si", 0.414, 0.6798, 0.8425], ["O", 0.3409, 0.9316, 0.9052], ["Mg", 0.0589, 0.9522, 0.7838], ["Mg", 0.1191, 0.6525, 0.6592], ["Si", 0.9595, 0.0699, 0.8438], ["O", 0.7041, 0.0114, 0.7712], ["Si", 0.8413, 0.5703, 0.7061], ["Mg", 0.2495, 0.5253, 0.9365], ["N", 0.5376, 0.6182, 0.6761], ["Mg", 0.3426, 0.0106, 0.9422], ["Si", 0.9526, 0.5971, 0.769], ["O", 0.3038, 0.4249, 0.7718], ["O", 0.1252, 0.0205, 0.6913], ["O", 0.4505, 0.7626, 0.9203], ["O", 0.3816, 0.6878, 0.8078], ["O", 0.6978, 0.3304, 0.9655], ["Mg", 0.8827, 0.4358, 0.8311], ["Si", 0.4134, 0.1323, 0.8074], ["O", 0.7408, 0.5159, 0.8353], ["O", 0.4662, 0.4572, 0.7262], ["Mg", 0.114, 0.1792, 0.9389], ["O", 0.3684, 0.258, 0.6842], ["Mg", 0.4807, 0.6174, 0.7781], ["O", 0.1512, 0.8468, 0.9638], ["O", 0.3168, 0.1433, 0.6314], ["O", 0.8061, 0.6669, 0.6325], ["O", 0.7651, 0.7985, 0.8929], ["O", 0.9462, 0.7414, 0.7741], ["O", 0.4935, 0.9943, 0.6324], ["O", 0.0889, 0.233, 0.8543], ["O", 0.3244, 0.6062, 0.7155], ["O", 0.0027, 0.9833, 0.9653], ["Si", 0.3321, 0.7769, 0.8978], ["Si", 0.9998, 0.838, 0.9511], ["Mg", 0.9476, 0.9334, 0.7129], ["O", 0.962, 0.6285, 0.6817], ["Si", 0.4797, 0.6057, 0.7136], ["O", 0.4354, 0.9241, 0.7499], ["Si", 0.6713, 0.4698, 0.8027], ["O", 0.9323, 0.9583, 0.7527], ["Mg", 0.7065, 0.6326, 0.8645], ["O", 0.6452, 0.8128, 0.6316], ["O", 0.6471, 0.5881, 0.7855], ["O", 0.521, 0.859, 0.6768], ["O", 0.9933, 0.9555, 0.8621], ["O", 0.3191, 0.6627, 0.9666], ["O", 0.3835, 0.1183, 0.8414], ["O", 0.0129, 0.856, 0.9166], ["O", 0.1867, 0.3671, 0.6273], ["Mg", 0.5379, 0.4071, 0.6645], ["O", 0.8685, 0.3371, 0.9195], ["O", 0.1534, 0.8122, 0.6313], ["Si", 0.3241, 0.3309, 0.7452], ["O", 0.9748, 0.0538, 0.8094], ["O", 0.5001, 0.9814, 0.9618], ["O", 0.8084, 0.0546, 0.8568], ["O", 0.3632, 0.6742, 0.633], ["Mg", 0.1048, 0.4026, 0.7122], ["O", 0.1228, 0.4742, 0.6736], ["Si", 0.5737, 0.903, 0.9391], ["O", 0.8421, 0.9479, 0.6778], ["Si", 0.5081, 0.7304, 0.6548], ["O", 0.5338, 0.3164, 0.9205], ["N", 0.4079, 0.8093, 0.8639], ["O", 0.8635, 0.6932, 0.9645], ["Si", 0.4199, 0.3415, 0.9397], ["N", 0.8889, 0.1903, 0.6371], ["O", 0.5131, 0.4233, 0.8727], ["Mg", 0.3806, 0.81, 0.7151], ["O", 0.5723, 0.6979, 0.8491], ["O", 0.8167, 0.7097, 0.7122], ["O", 0.2593, 0.0016, 0.7927], ["O", 0.6882, 0.4275, 0.6937], ["O", 0.376, 0.2149, 0.7494], ["O", 0.9696, 0.0779, 0.9103], ["Si", 0.2022, 0.1961, 0.6939], ["O", 0.56, 0.1294, 0.6843], ["Mg", 0.7459, 0.296, 0.6709], ["Si", 0.8371, 0.3234, 0.7367], ["Si", 0.9363, 0.073, 0.6551], ["O", 0.0616, 0.4212, 0.8181], ["O", 0.5786, 0.7219, 0.7389], ["O", 0.5208, 0.0686, 0.7968], ["Si", 0.5848, 0.0522, 0.7652], ["O", 0.6546, 0.8522, 0.9629], ["O", 0.5258, 0.311, 0.8013], ["O", 0.7764, 0.5162, 0.8918], ["Mg", 0.2056, 0.9784, 0.6576], ["O", 0.0795, 0.2135, 0.6702], ["O", 0.8707, 0.295, 0.7039], ["Si", 0.9309, 0.9264, 0.8957], ["O", 0.8379, 0.1858, 0.9664], ["N", 0.3131, 0.377, 0.9152], ["O", 0.1201, 0.6353, 0.7747], ["Mg", 0.7715, 0.748, 0.7551], ["O", 0.8255, 0.4662, 0.7911], ["O", 0.9767, 0.4023, 0.8674], ["O", 0.9817, 0.4801, 0.9661], ["O", 0.6553, 0.3409, 0.635], ["O", 0.9982, 0.0007, 0.6314], ["O", 0.0071, 0.4749, 0.63], ["Mg", 0.7704, 0.7386, 0.6683], ["Si", 0.3647, 0.4234, 0.8807], ["Mg", 0.9667, 0.5225, 0.899], ["O", 0.6644, 0.0082, 0.9129], ["Mg", 0.4507, 0.0359, 0.8683], ["O", 0.1806, 0.6311, 0.9067], ["Si", 0.4718, 0.9797, 0.6675], ["Mg", 0.143, 0.461, 0.7801], ["Si", 0.624, 0.3657, 0.8898], ["Mg", 0.6441, 0.8738, 0.8759], ["Mg", 0.5087, 0.245, 0.717]]}, "definitions": "The barrier for holes is the channel's valence edge less the insulator's, and that for electrons is the insulator's conduction edge less the channel's. By our own rule, the glass's valence edge passes over one filled level for every 20 anions, which in oxides usually puts it 0.2 to 0.7 eV under the highest, and with nitrogen can put it further. Its conduction edge passes over up to as many empty levels that are spread over fewer than ten atoms.", "run_times": ["r²SCAN and HSE06 on the channel's crystal (8 atoms): 8 s on 16 vCPUs (Intel Xeon).", "melt, quench and vibrations of the glass with PET-MAD, 6 runs (126 atoms): 2,773 to 2,915 s each on 4 vCPUs (AMD EPYC).", "r²SCAN relaxation of the glass in the DFT code, 6 runs (126 atoms): 111 to 414 s each on 16 vCPUs (AMD EPYC).", "levels of the glass in the DFT code, once with HSE06 and twice with dielectric-dependent PBE0, 6 runs (126 atoms): 285 to 457 s each on 16 vCPUs (AMD EPYC).", "melt and quench of the insulator on the channel with PET-MAD, 10 runs (296 atoms): 785 to 2,644 s each on 16 vCPUs (AMD EPYC, Intel Xeon).", "r²SCAN relaxation of the stack in the DFT code, 10 runs (392 atoms): 193 to 670 s each on 16 vCPUs (AMD EPYC, Intel Xeon)."]}